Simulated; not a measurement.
{"formula": "NaZn(BH4)3", "space_group": "P2_1/c", "property": "spin–orbit splittings at the band edges", "method": {"name": "r²SCAN with spin–orbit coupling", "program": "dft", "known_error": "In our tests on 11 semiconductors with no atom heavier than tellurium, r²SCAN's split-off energies were typically 5% under the measured ones (in Carrier and Wei, arXiv:cond-mat/0403409), while its gaps are usually too narrow, and its spin splittings have had only one test against measurement (Sakano et al., arXiv:1205.3005)."}, "notes": ["The bands, and so the gap, were made self-consistent with spin–orbit coupling, with no atom moved.", "The crystal has an inversion, which with time reversal keeps every level twofold, so no band's spins are split.", "Coordinates of k are in the reciprocal axes of the conventional cell.", "The remaining notes are on the crystal's structure and ground state.", "The gap in r²SCAN is typically 20 to 30% too narrow, by our tests."], "caution": "The crystal's structure or ground state is in some doubt; see the notes after the results.", "values": {"r²SCAN_gap_without_the_coupling_eV": 6.23, "r²SCAN_gap_with_the_coupling_eV": 6.23, "valence_top_at": "near k = (0.08, 0.08, 0.17)", "conduction_bottom_at": "near k = (0, 0.45, 0)", "valence_spin_splitting_meV": 0, "valence_spin_splitting_coefficient_α_eV_Å": 0, "conduction_spin_splitting_meV": 0, "conduction_spin_splitting_coefficient_α_eV_Å": 0}, "structure": {"cell": {"a": 9.332, "b": 4.395, "c": 16.12, "beta": 101.73}, "sites": [["Na", "4e", 0.202, 0.1287, 0.3474], ["Zn", "4e", 0.2673, 0.744, 0.5974], ["B", "4e", 0.1536, -0.2956, 0.2045], ["B", "4e", 0.1755, 0.6239, 0.4638], ["B", "4e", 0.499, 0.8559, 0.6253], ["H", "4e", -0.0374, 0.2877, 0.2823], ["H", "4e", 0.2125, 0.5547, 0.6868], ["H", "4e", 0.0588, -0.0238, 0.9295], ["H", "4e", 0.2346, 0.5907, 0.2643], ["H", "4e", 0.13, -0.0221, 0.6446], ["H", "4e", 0.1517, 0.8787, 0.4916], ["H", "4e", 0.2673, 0.6456, 0.4211], ["H", "4e", 0.2241, 0.0622, 0.0216], ["H", "4e", 0.3989, 0.4509, 0.1038], ["H", "4e", 0.4359, 0.0641, 0.306], ["H", "4e", 0.4366, 0.1522, 0.4322], ["H", "4e", 0.4536, -0.0935, 0.1341]], "relaxed_in": "r²SCAN", "starting_structure": "a calculated one from the Materials Project"}, "ground_state": {"method": "r²SCAN", "program": "dft", "energy_above_hull_meV_per_atom": 15, "magnetic_order": "none"}, "notes_on_the_results": {"notes": ["Without the coupling, neither edge is a threefold level that lies clear of the other bands, so no split-off energy is given.", "The remaining notes are on the crystal's structure and ground state.", "The crystal's relaxation moved far from the starting structure."]}, "run_times": {"this_property": ["r²SCAN+SOC single point with band energies (68 atoms, 16 k-points, with a search for the band edges over many further k-points): 26 s on 16 vCPUs (AMD EPYC)."]}}